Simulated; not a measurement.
{"material": "amorphous SiO₂/largely crystalline HfO₂ with an oxide layer of 75% Ta and 25% Ga", "family": "dipole layers between amorphous silica and largely crystalline hafnia", "design": {"dopant": "Ga", "codopant": "Ta", "share": 75}, "added_cations_1e14_per_cm2": {"Ga": 1.81, "Ta": 5.44}, "method": "Learned potentials made this structure. NEP89 quenched the two films, and PET-MAD relaxed them, and then, with every mass set to 25 u, melted the middle of the stack at 5000 K, held it at 3200 K for 4.5 ps, cooled it to 1400 K in 9 ps and then to 100 K, and relaxed it. r²SCAN at 500 eV (PAW, Γ point, dipole correction) then relaxed it for up to 12 steps, towards 0.12 eV/Å. Atoms tagged 0 stayed where the potentials put them, and those tagged 2 moved as one body. The undoped stacks' and crystalline oxides' values were calculated beforehand in the DFT code, with the same PAW files. A threshold shift is the vacuum step of a blank, which is the same stack with a layer of HfO₂, less this stack's.", "check_against_measurements": "This method missed its check: for six elements, differences between mean shifts were 0.32 V off, where 0.25 was allowed and predicting no change gives 0.44. That supports a large change's direction, and not its size. The other quantities are unchecked. No measured shift was compared for Ga.", "limits": "There is no silicon channel, gate metal or fixed charge, and the layer was put at the interface by hand. The potentials have no explicit long-range electrostatics. PET-MAD's energies favour large dipoles more than r²SCAN's do, so it probably exaggerates differences between layers. The slab's free faces can set its gap. The melt's height is fixed by an assumed volume for each oxide, which the added thickness mostly repeats.", "note": "This is one small glass. Its step scatters from glass to glass by 0.6 to 1.2 V, depending on the layer, so only the mean of many is a prediction. A state's shares are as the DFT code divides it among the atoms, and another division would give other shares.", "zero_of_the_shifts": "The blank only adds HfO₂ to HfO₂, which should shift nothing, yet its vacuum step lies 0.26 ± 0.05 V from that of the stack with no layer, for an unknown cause. So the zero of these shifts is unsure by about that much, and those from the blank were mostly more negative than the measured ones. This layer's mean shift is negative from the blank and positive from the stack with no layer, so the calculation doesn't show which way it moves a threshold.", "threshold_shift_of_all_cells_V": {"mean": -0.124, "standard_error": 0.075, "cells": 127, "mean_from_the_stack_with_no_layer": 0.145}, "r2SCAN": {"vacuum_step_hafnia_less_silica_eV": -1.181, "slab_gap_eV": 3.676, "highest_filled_state_shares": {"O": 0.95, "Si": 0.01, "Hf": 0.04, "Ta": 0.0, "Ga": 0.0}, "lowest_empty_state_shares": {"O": 0.34, "Si": 0.01, "Hf": 0.02, "Ta": 0.62, "Ga": 0.0}, "threshold_shift_V": -0.464, "largest_force_left_eV_per_angstrom": 0.064, "dopants": {"Ga": {"effective_coordination_number": 4.16, "oxygen_bond_angstrom": 1.866, "share_of_its_oxygens_on_Si": 0.11, "share_of_its_oxygens_on_Hf": 0.78}, "Ta": {"effective_coordination_number": 4.91, "oxygen_bond_angstrom": 1.934, "share_of_its_oxygens_on_Si": 0.2, "share_of_its_oxygens_on_Hf": 0.56}}, "Si_O_Si_bridges": 44, "oxygens_on_one_Si": 8, "O_O_bonds": 0}, "structure_from_the_learned_potentials": {"cell_angstrom": [10.5, 10.5, 29.0], "elements": "O O O O O O Si Si Si O O O Si O Si Si Si Si O O O O O Si O O O Si O O Si O O O Si O O O Si O O Si O O O O O Si Si O Si O O O O O Si O O Si O Si O Si Si Si O O Si O O O O Hf Hf O Hf Hf O O Hf O O O Hf O O O O O O O Hf O Hf O O O O O Hf Hf O O O Hf Hf Hf O Hf O Hf O O O Hf O Hf O O O O O Hf O O O O O Hf O O Hf O Hf O O O Hf O O Hf Hf O Ta O Ga Ta O O Ta O O O Ta O Ta O O O O O O O O O Ta O O Ga", "tags": "11001100000011010001100001110101101101101100000100001011100001010101011112222112122221212122212121222122211211112112121221211112221211111111221211111111111111111111111111", "positions_angstrom": [[1.8, 4.929, 12.698], [3.513, 5.629, 10.67], [2.245, 6.961, 5.8], [9.739, 0.756, 5.013], [1.06, 1.651, 11.205], [6.677, 9.815, 10.3], [4.377, 3.445, 6.581], [8.325, 4.834, 6.362], [2.793, 5.748, 6.728], [3.972, 4.904, 5.949], [1.731, 2.239, 8.652], [9.006, 8.667, 5.341], [4.782, 1.203, 11.623], [2.236, 9.697, 11.769], [6.05, 4.673, 8.59], [6.368, 9.339, 11.849], [5.438, 9.182, 6.418], [8.047, 7.608, 6.138], [8.058, 1.578, 6.784], [9.15, 2.547, 16.346], [3.509, 8.119, 10.028], [2.16, 9.079, 7.551], [0.265, 2.458, 6.59], [9.608, 6.411, 8.373], [4.755, 3.789, 8.142], [7.166, 3.972, 9.53], [7.772, 0.562, 15.529], [1.979, 0.75, 12.239], [3.973, 8.956, 5.742], [8.212, 3.934, 11.767], [6.451, 1.424, 6.662], [7.147, 2.949, 13.955], [2.22, 4.347, 17.407], [10.213, 9.863, 7.221], [8.643, 4.194, 10.2], [9.747, 3.041, 9.791], [1.187, 9.284, 5.143], [5.558, 6.104, 9.234], [1.61, 0.036, 15.322], [9.506, 5.06, 7.474], [9.221, 5.729, 9.844], [1.982, 5.492, 11.228], [5.422, 9.258, 8.061], [1.712, 4.614, 7.2], [3.032, 2.526, 6.468], [6.487, 8.022, 6.011], [5.645, 2.652, 5.95], [4.024, 6.635, 9.496], [9.346, 2.083, 5.924], [3.34, 6.514, 8.041], [2.411, 8.58, 6.015], [6.914, 4.845, 7.209], [5.32, 10.418, 12.464], [8.411, 7.38, 7.747], [0.894, 9.269, 9.729], [0.779, 7.083, 18.191], [0.869, 2.775, 10.013], [0.404, 7.352, 8.144], [8.251, 6.157, 5.425], [1.647, 2.975, 7.222], [6.047, 0.08, 5.858], [2.028, 8.516, 10.669], [5.942, 1.275, 8.195], [6.783, 3.52, 12.463], [10.173, 9.781, 5.6], [5.646, 10.47, 9.149], [8.738, 3.546, 5.44], [4.508, 0.638, 10.113], [0.667, 8.96, 8.164], [5.895, 2.38, 11.695], [1.352, 4.311, 10.292], [3.37, 1.614, 12.271], [4.585, 3.775, 18.046], [2.148, 4.545, 22.454], [9.145, 4.538, 22.46], [0.396, 0.403, 22.163], [0.402, 7.128, 23.556], [7.538, 8.401, 19.763], [5.834, 7.098, 19.719], [7.4, 5.654, 22.175], [3.578, 2.874, 16.436], [7.4, 0.404, 22.169], [5.651, 5.984, 23.987], [0.381, 3.125, 21.971], [3.898, 1.875, 23.555], [6.977, 4.47, 16.253], [2.146, 0.735, 23.972], [2.526, 1.02, 16.309], [5.645, 3.173, 23.94], [2.272, 9.582, 20.196], [2.157, 8.428, 23.919], [3.916, 8.377, 21.967], [0.393, 1.876, 23.554], [9.192, 4.156, 20.46], [3.906, 7.13, 23.555], [5.458, 4.367, 20.326], [9.152, 8.425, 23.932], [5.652, 9.582, 20.043], [2.152, 5.988, 23.978], [2.14, 3.175, 23.921], [5.652, 9.79, 22.451], [0.377, 8.363, 19.819], [9.148, 0.73, 23.98], [3.901, 0.404, 22.161], [5.656, 8.426, 23.93], [7.563, 2.786, 19.87], [2.15, 0.398, 18.53], [5.651, 4.539, 22.463], [7.517, 9.378, 13.04], [5.908, 0.374, 18.356], [2.056, 4.344, 20.249], [4.121, 2.831, 19.847], [5.643, 0.73, 23.978], [9.162, 9.454, 20.446], [3.708, 6.248, 18.74], [7.396, 1.876, 23.562], [7.445, 4.401, 18.742], [9.147, 9.789, 22.453], [3.62, 9.039, 18.011], [9.155, 5.983, 23.984], [3.906, 3.126, 21.974], [1.639, 3.542, 15.131], [3.904, 5.652, 22.17], [9.392, 0.696, 17.524], [9.641, 5.363, 15.935], [4.211, 3.805, 14.876], [5.465, 1.943, 16.173], [9.139, 3.173, 23.938], [7.394, 3.123, 21.977], [2.15, 9.794, 22.447], [7.616, 6.627, 17.78], [0.398, 5.651, 22.169], [3.892, 8.031, 19.854], [5.829, 1.728, 20.029], [0.39, 2.925, 19.838], [7.338, 1.774, 17.905], [4.018, 1.281, 18.362], [9.151, 7.061, 19.871], [0.312, 3.727, 16.541], [2.152, 1.81, 19.985], [0.396, 8.376, 21.97], [7.404, 7.13, 23.562], [5.682, 5.509, 18.421], [7.406, 8.374, 21.972], [7.17, 2.571, 15.824], [5.834, 4.857, 12.483], [8.931, 5.465, 19.064], [5.504, 6.542, 13.284], [1.41, 7.05, 11.108], [5.423, 8.389, 14.505], [1.888, 5.711, 18.812], [7.749, 9.774, 18.275], [7.071, 6.28, 14.294], [5.672, 9.738, 16.506], [7.098, 9.412, 14.929], [4.956, 6.86, 16.719], [4.246, 8.476, 16.197], [2.566, 9.136, 15.416], [5.799, 7.801, 11.872], [0.128, 0.01, 15.979], [0.01, 4.583, 18.477], [8.187, 8.153, 15.653], [1.488, 0.592, 13.781], [3.808, 6.336, 13.953], [0.654, 2.014, 17.901], [0.32, 9.941, 18.49], [7.974, 6.13, 15.98], [9.261, 1.708, 19.568], [2.056, 7.072, 20.311], [2.82, 4.655, 14.114]]}, "structure_after_r2SCAN": {"cell_angstrom": [10.5, 10.5, 29.0], "elements": "O O O O O O Si Si Si O O O Si O Si Si Si Si O O O O O Si O O O Si O O Si O O O Si O O O Si O O Si O O O O O Si Si O Si O O O O O Si O O Si O Si O Si Si Si O O Si O O O O Hf Hf O Hf Hf O O Hf O O O Hf O O O O O O O Hf O Hf O O O O O Hf Hf O O O Hf Hf Hf O Hf O Hf O O O Hf O Hf O O O O O Hf O O O O O Hf O O Hf O Hf O O O Hf O O Hf Hf O Ta O Ga Ta O O Ta O O O Ta O Ta O O O O O O O O O Ta O O Ga", "tags": "11001100000011010001100001110101101101101100000100001011100001010101011112222112122221212122212121222122211211112112121221211112221211111111221211111111111111111111111111", "positions_angstrom": [[1.942, 5.02, 12.716], [3.554, 5.642, 10.64], [2.245, 6.961, 5.8], [9.739, 0.756, 5.013], [1.094, 1.688, 11.18], [6.79, 9.924, 10.215], [4.377, 3.445, 6.581], [8.325, 4.834, 6.362], [2.793, 5.748, 6.728], [3.972, 4.904, 5.949], [1.731, 2.239, 8.652], [9.006, 8.667, 5.341], [4.86, 1.261, 11.554], [2.32, 9.751, 11.704], [6.05, 4.673, 8.59], [6.513, 9.451, 11.761], [5.438, 9.182, 6.418], [8.047, 7.608, 6.138], [8.058, 1.578, 6.784], [9.472, 2.713, 16.099], [3.545, 8.14, 9.995], [2.16, 9.079, 7.551], [0.265, 2.458, 6.59], [9.608, 6.411, 8.373], [4.755, 3.789, 8.142], [7.193, 3.984, 9.506], [8.044, 0.719, 15.316], [2.071, 0.806, 12.162], [3.973, 8.956, 5.742], [8.298, 3.964, 11.711], [6.451, 1.424, 6.662], [7.231, 2.99, 13.806], [2.54, 4.65, 17.122], [10.213, 9.863, 7.221], [8.683, 4.21, 10.149], [9.784, 3.066, 9.726], [1.187, 9.284, 5.143], [5.581, 6.118, 9.208], [1.858, 0.127, 15.22], [9.506, 5.06, 7.474], [9.248, 5.749, 9.839], [2.033, 5.53, 11.221], [5.422, 9.258, 8.061], [1.712, 4.614, 7.2], [3.032, 2.526, 6.468], [6.487, 8.022, 6.011], [5.645, 2.652, 5.95], [4.053, 6.654, 9.474], [9.346, 2.083, 5.924], [3.34, 6.514, 8.041], [2.411, 8.58, 6.015], [6.914, 4.845, 7.209], [5.466, 10.521, 12.414], [8.411, 7.38, 7.747], [0.905, 9.277, 9.722], [1.104, 7.357, 17.95], [0.893, 2.807, 10.0], [0.404, 7.352, 8.144], [8.251, 6.157, 5.425], [1.647, 2.975, 7.222], [6.047, 0.08, 5.858], [2.073, 8.548, 10.641], [5.942, 1.275, 8.195], [6.838, 3.588, 12.349], [10.173, 9.781, 5.6], [5.67, 10.474, 9.126], [8.738, 3.546, 5.44], [4.527, 0.61, 10.092], [0.667, 8.96, 8.164], [5.935, 2.472, 11.566], [1.371, 4.336, 10.322], [3.45, 1.688, 12.181], [4.874, 4.007, 17.843], [2.485, 4.821, 22.224], [9.482, 4.815, 22.23], [0.733, 0.68, 21.932], [0.738, 7.405, 23.325], [7.84, 8.702, 19.559], [6.189, 7.348, 19.468], [7.736, 5.93, 21.945], [3.866, 3.012, 16.289], [7.736, 0.681, 21.939], [5.987, 6.261, 23.756], [0.717, 3.402, 21.741], [4.234, 2.152, 23.325], [7.339, 4.609, 16.011], [2.483, 1.012, 23.742], [2.824, 1.101, 16.164], [5.982, 3.449, 23.71], [2.622, 9.836, 19.998], [2.493, 8.705, 23.688], [4.252, 8.654, 21.737], [0.729, 2.153, 23.324], [9.527, 4.444, 20.224], [4.243, 7.407, 23.325], [5.784, 4.623, 20.108], [9.488, 8.702, 23.702], [5.972, 9.842, 19.792], [2.489, 6.265, 23.748], [2.476, 3.451, 23.691], [5.988, 10.066, 22.221], [0.687, 8.599, 19.594], [9.484, 1.007, 23.75], [4.237, 0.681, 21.93], [5.993, 8.703, 23.7], [7.902, 3.032, 19.665], [2.472, 0.641, 18.379], [5.988, 4.816, 22.233], [7.724, 9.515, 12.858], [6.222, 0.67, 18.051], [2.356, 4.63, 20.01], [4.456, 3.075, 19.644], [5.979, 1.006, 23.748], [9.477, 9.72, 20.216], [4.043, 6.475, 18.583], [7.732, 2.153, 23.332], [7.754, 4.628, 18.53], [9.484, 10.066, 22.223], [3.94, 9.241, 17.802], [9.491, 6.259, 23.754], [4.242, 3.402, 21.744], [2.018, 3.53, 15.004], [4.24, 5.929, 21.94], [9.707, 0.902, 17.369], [9.996, 5.521, 15.622], [4.56, 3.858, 14.705], [5.794, 2.033, 16.175], [9.475, 3.45, 23.708], [7.73, 3.4, 21.747], [2.486, 10.071, 22.217], [7.939, 6.782, 17.474], [0.734, 5.927, 21.939], [4.232, 8.276, 19.64], [6.169, 1.982, 19.768], [0.726, 3.205, 19.623], [7.724, 2.018, 17.708], [4.306, 1.53, 18.179], [9.443, 7.33, 19.587], [0.629, 3.907, 16.319], [2.473, 2.089, 19.805], [0.732, 8.652, 21.739], [7.74, 7.407, 23.332], [5.994, 5.741, 18.205], [7.742, 8.651, 21.742], [7.485, 2.708, 15.664], [5.942, 4.958, 12.346], [9.234, 5.719, 18.798], [5.699, 6.662, 13.156], [1.458, 7.084, 11.095], [5.688, 8.506, 14.336], [2.211, 5.974, 18.56], [8.069, 10.032, 18.025], [7.314, 6.395, 14.068], [5.969, 9.872, 16.292], [7.371, 9.559, 14.763], [5.229, 7.012, 16.527], [4.511, 8.62, 15.999], [2.793, 9.226, 15.249], [5.925, 7.92, 11.738], [0.38, 0.133, 15.874], [0.324, 4.838, 18.224], [8.512, 8.29, 15.384], [1.633, 0.676, 13.703], [4.024, 6.431, 13.892], [1.004, 2.278, 17.694], [0.649, 10.208, 18.346], [8.324, 6.276, 15.701], [9.61, 1.973, 19.386], [2.361, 7.338, 20.077], [3.134, 4.717, 13.992]]}, "run_times": ["melt and quench of 2 cells with the learned potential PET-MAD, 64 runs (170 atoms): 2,412 to 5,219 s each on 4 vCPUs (AMD EPYC, Intel Xeon).", "r²SCAN relaxation, 128 runs (170 atoms): 120 to 754 s each on 16 vCPUs (AMD EPYC, Intel Xeon).", "HSE06 single point, 4 runs (170 atoms): 473 to 785 s each on 16 vCPUs (AMD EPYC, Intel Xeon)."]}